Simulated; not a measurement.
{"formula": "CaHf5N6", "space_group": "C2/m", "property": "relaxed structure and formation energy", "method": {"name": "r²SCAN", "program": "dft", "known_error": "On compounds other than oxides and halides in our tests, it missed measured formation enthalpies by 0.06 eV per atom and volumes by 1.6% on average. Its competing phases and elements may have used any of our builds. Put on one zero, their energies agreed within 0.13 meV per atom in nine of ten, but about one magnetic run in fifty ended in another state."}, "notes": ["A learned potential took the relaxation's first steps, and DFT finished it. No distortion of lower symmetry was looked for, except any that an order of spins or orbitals brings, so the crystal may be unstable against one.", "The values with spin–orbit coupling rest on a further run, with no atom moved. All the others leave it out.", "The hull is built from a list of measured and predicted phases of these elements, in the same method. Most of those were relaxed by a learned potential and then loosely by DFT, which in a few left the potential's cell as it was.", "In our tests the cohesive energies of 22 transition metals missed by 0.4 eV per atom on average, and a compound carries its elements' errors in proportion.", "The states at the Fermi level are averaged over about 0.1 eV.", "A label such as Hf1 counts that element's sites, in the structure's order.", "The formation energy is relative to fcc Ca, hcp Hf and N₂ molecules.", "Our list of phases has no other structure of this formula, so none was compared."], "structure": {"cell": {"a": 5.588, "b": 9.673, "c": 5.596, "beta": 109.45}, "sites": [["Ca", "2a", 0, 0, 0], ["Hf", "2d", 0, 0.5, 0.5], ["Hf", "4g", 0, 0.3345, 0], ["Hf", "4h", 0, 0.1632, 0.5], ["N", "4i", 0.2593, 0, 0.7465], ["N", "8j", 0.2413, 0.3282, 0.7403]], "relaxed_in": "r²SCAN", "before_relaxation": {"source": "a calculated one from the Alexandria database", "space_group": "C2/m", "cell": {"a": 5.607, "b": 9.692, "c": 5.621, "beta": 109.52}, "sites": [["Ca", "2a", 0, 0, 0], ["Hf", "2d", 0, 0.5, 0.5], ["Hf", "4g", 0, 0.3339, 0], ["Hf", "4h", 0, 0.1634, 0.5], ["N", "4i", 0.2594, 0, 0.7467], ["N", "8j", 0.2412, 0.3277, 0.7403]]}}, "values": {"formation_energy_eV_per_atom": -1.862, "energy_above_hull_meV_per_atom": 28, "cohesive_energy_eV_per_atom": 7.08, "band_gap_eV": 0.0, "states_at_fermi_level_per_eV_per_atom": 0.24, "unenhanced_sommerfeld_coefficient_mJ_per_K2_per_mol_of_atoms": 0.56, "density_g_per_cm3": 11.84, "volume_Å3_per_atom": 11.88, "magnetic_order": "none", "formation_energy_with_spin_orbit_eV_per_atom": -1.857, "band_gap_with_spin_orbit_eV": 0.0, "states_at_fermi_level_with_spin_orbit_per_eV_per_atom": 0.24, "dimensions_of_bonding": 3, "is_polar": false, "nearest_neighbours_Å": {"Hf–N": 2.22, "Ca–N": 2.34}, "neighbours": {"Ca": "6 N (2 at 2.34 and 4 at 2.36 Å) [CaN₆ octahedron]", "Hf1": "6 N (2 at 2.22 and 4 at 2.28 Å), 10 Hf (4 at 3.21, 4 at 3.22 and 2 at 3.26 Å) and 2 Ca at 3.23 Å [HfN₆ octahedron, angles 86 to 94°]", "Hf2": "6 N (2 at 2.26, 2 at 2.29 and 2 at 2.30 Å), 9 Hf at 3.20 to 3.25 Å and 3 Ca (2 at 3.22 and 1 at 3.24 Å) [HfN₆ octahedron]", "Hf3": "6 N (2 at 2.23, 2 at 2.27 and 2 at 2.28 Å), 10 Hf at 3.16 to 3.26 Å and 2 Ca at 3.21 Å [HfN₆ octahedron, angles 87 to 94°]", "N1": "5 Hf (1 at 2.22, 2 at 2.26 and 2 at 2.27 Å) and 1 Ca at 2.34 Å", "N2": "5 Hf at 2.23 to 2.30 Å and 1 Ca at 2.36 Å"}, "lowest_mixture_of_other_formulas": [{"formula": "HfN", "space_group": "P6_3/mmc", "share_of_atoms": 0.5, "formation_energy_eV_per_atom": -1.918, "structure_is_from": "OQMD"}, {"formula": "CaHf2N3", "space_group": "P-3m1", "share_of_atoms": 0.5, "formation_energy_eV_per_atom": -1.861, "structure_is_from": "our own calculations"}], "energy_above_that_mixture_meV_per_atom": 28}, "notes_on_the_results": {"notes": ["Through its 6 N, Ca shares edges with 12 Hf, and corners with 6 Hf. Through their 6 N, Hf1 and Hf3 each share edges with 2 Ca and 10 Hf, and corners with 2 Ca and 4 Hf (Hf–N–Hf 175 to 177°). Through its 6 N, Hf2 shares edges with 3 Ca and 9 Hf, and corners with 6 Hf (Hf–N–Hf 175 to 177°).", "The HfN in the mixture lies 39 meV per atom below a measured form, which is in space group Fm-3m (COD 1539063).", "The relaxed crystal is itself among the listed phases, one from Alexandria.", "No lower state came from starting with parallel spins."]}, "run_times": {"relaxation_and_ground_state": ["The learned potential PET-MAD, first guess at the structure, which DFT may not use (12 atoms): 12 s on 4 vCPUs (AMD EPYC).", "r²SCAN single point, 2 runs (12 atoms): 18 s (240 k-points, light settings) and 19 s (4×4×4 k-mesh, spin-polarised) on 4 vCPUs (AMD EPYC).", "r²SCAN single point, 3 runs (12 atoms): from 8 s (240 k-points, spin-polarised, light settings) to 17 s (600 k-points) on 16 vCPUs (AMD EPYC), summing to 36 s.", "r²SCAN relaxation, 2 runs (12 atoms): 15 s (256 k-points, 5 steps) and 23 s (600 k-points, 4 steps) on 16 vCPUs (AMD EPYC).", "r²SCAN single point with band energies (12 atoms, 288 k-points, bands at 452 k-points): 24 s on 16 vCPUs (AMD EPYC).", "r²SCAN single point with density of states (12 atoms, 135 k-points, 1,080-point k-mesh for the density of states): 18 s on 16 vCPUs (AMD EPYC).", "r²SCAN+SOC single point with density of states (12 atoms, 135 k-points, 1,080-point k-mesh for the density of states): 59 s on 16 vCPUs (AMD EPYC).", "Together these used 50 vCPU-minutes."]}}